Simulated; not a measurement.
{"formula": "Na6MnO4", "space_group": "P6_3mc", "property": "electric field gradients and quadrupole couplings", "method": {"name": "r²SCAN+U (U = 1.7 eV on Mn)", "program": "dft", "known_error": "In our tests on 74 crystals, none a known magnet or with a U, 83 quadrupole couplings lay typically 10% from the measured ones, but small ones can be far off, and in four salts with nearly degenerate d orbitals Fe's Mössbauer splittings were mostly 1.6 to 3 times too large."}, "notes": ["The gradients are for atoms at rest. Vzz is the tensor's principal value of largest size. A coupling is the size of eQVzz/h, for the isotope's tabulated quadrupole moment Q (Stone, IAEA, INDC(NDS)-0833, 2021). A site's number counts its element's sites in the structure's order.", "The gradients are those of the magnetic state, whose order, uneven filling of the orbitals or slight distortion can give a site a gradient or an asymmetry that the structure's symmetry forbids. Where it makes a site's atoms differ, the largest is given. An NQR line leaves out the hyperfine field of that order, which would split it.", "The remaining notes are on the crystal's structure and ground state.", "In our tests on oxides of divalent Mn or Ni, the gap in r²SCAN with a U was mostly too narrow, by up to 1.8 eV.", "r²SCAN+U can choose the wrong magnetic order, or give one to a crystal that really has none."], "caution": "The crystal's structure or ground state is in some doubt; see the notes after the results.", "values": {"sites": {"Na1": {"Vzz_1e21_V_per_m2": 1.83, "asymmetry": 0.75, "Vzz_axis": "at 83° to its shortest bond (to O)", "isotope": "23Na", "quadrupole_coupling_size_MHz": 4.6, "highest_NQR_line_MHz": 2.5}, "Na2": {"Vzz_1e21_V_per_m2": -0.68, "asymmetry": 0.21, "Vzz_axis": "at 37° to its shortest bond (to O)", "isotope": "23Na", "quadrupole_coupling_size_MHz": 1.72, "highest_NQR_line_MHz": 0.865}, "Mn": {"Vzz_1e21_V_per_m2": -1.04, "asymmetry": 0.0, "isotope": "55Mn", "quadrupole_coupling_size_MHz": 8.27, "highest_NQR_line_MHz": 2.48}, "O1": {"Vzz_1e21_V_per_m2": 0.56, "asymmetry": 0.0, "isotope": "17O", "quadrupole_coupling_size_MHz": 0.348, "highest_NQR_line_MHz": 0.104}, "O2": {"Vzz_1e21_V_per_m2": 1.8, "asymmetry": 0.14, "isotope": "17O", "quadrupole_coupling_size_MHz": 1.12, "highest_NQR_line_MHz": 0.334}}}, "structure": {"cell": {"a": 7.636, "c": 5.867}, "sites": [["Na", "6c", 0.1401, 0.8599, 0], ["Na", "6c", 0.4616, 0.5384, 0.3316], ["Mn", "2b", "1/3", "2/3", 0.7262], ["O", "2b", "1/3", "2/3", 0.0697], ["O", "6c", 0.1869, 0.8131, 0.6088]], "relaxed_in": "r²SCAN+U (U = 1.7 eV on Mn)", "starting_structure": "a calculated one from the Materials Project"}, "ground_state": {"method": "r²SCAN+U", "program": "dft", "energy_above_hull_meV_per_atom": 14, "magnetic_order": "ferromagnetic", "kind_of_order_is_decided_in_this_method": false}, "notes_on_the_results": {"notes": ["The remaining notes are on the crystal's structure and ground state.", "The magnetic order is undecided, since the lowest states are too close to rank with confidence.", "The gap depends on the order: in r²SCAN+U and on the same k-points, another state, with opposed spins and no net moment, has a gap that is 0.14 eV wider."]}, "run_times": {"this_property": ["r²SCAN+U single point with electric field gradients (22 atoms, 252 k-points, spin-polarised): 32 s on 16 vCPUs (AMD EPYC)."]}}